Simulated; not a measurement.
{"formula": "CuAl5Se8", "space_group": "F-43m", "property": "lattice thermal conductivity", "of": {"temperature_K": 600}, "method": {"name": "the phonons' Boltzmann equation with three-phonon, four-phonon and isotope scattering, and wave-like tunnelling between branches, on forces from r²SCAN", "program": "The DFT code, phono3py 4.13 and FourPhonon 1.3, with our own scripts for the force constants", "known_error": "In our test of r²SCAN near 300 K on 7 crystals with such strongly damped phonons, it was typically a factor of 1.4 from the measured value, and mostly too low."}, "notes": ["The crystal is taken as perfectly ordered, and any mixing of its elements on one kind of site, as in a solid solution, would usually lower the conductivity, and greatly if their masses differ widely.", "The conductivity is a mean over directions, for the perfect lattice as it is at 0 K, whether or not that survives to this temperature.", "The force constants were fitted to the forces in 56 randomly displaced supercells, with Born charges found by perturbation theory with r²SCAN.", "The strongest bonds set the cubic forces' share, which says little of a loosely held atom.", "The carriers' medians are weighted by the heat that each mode carries, and that of the free path needn't be the product of the other two. These medians follow whichever modes still carry the heat, so more scattering can raise them.", "Branches are counted from the lowest at each wavevector.", "The phonons' mesh has 729 wavevectors, and a listed mode's share of the heat is that of all its equivalent wavevectors together. The modes nearest Γ also stand for the longer waves that the mesh misses, so their shares, and those of the lowest frequencies, depend on the mesh.", "Tunnelling between branches is in the conductivity, and is left out of the shares of the heat and of the medians.", "An element's sites are numbered in the order in which the structure lists them.", "Wavevectors q are in the reciprocal axes of the conventional cell.", "The remaining notes are on the crystal's structure and ground state.", "r²SCAN puts Cu's and Ag's filled d levels too high, so such a compound's gap is typically 0.6 to 1.1 eV too narrow, and can close."], "caution": "Some of these results are doubtful; see the notes after them.", "structure": {"cell": {"a": 10.544}, "sites": [["Cu", "4a", 0, 0, 0], ["Al", "4c", 0.25, 0.25, 0.25], ["Al", "16e", 0.632, 0.632, 0.632], ["Se", "16e", 0.3834, 0.3834, 0.3834], ["Se", "16e", 0.8688, 0.8688, 0.8688]], "relaxed_in": "r²SCAN", "starting_structure": "a calculated one from the Materials Project"}, "values": {"conductivity_W_per_m_K": 2.8, "isotopically_pure_conductivity_W_per_m_K": 2.8, "conductivity_in_100_nm_grains_W_per_m_K": 2.0, "frequency_below_which_heat_is_carried_in_100_nm_grains_cm-1": {"50%": 56, "90%": 146}, "percent_of_heat_by_the_lowest_three_branches_in_100_nm_grains": 76, "lattice_thermal_diffusivity_mm2_per_s": 1.5, "isochoric_heat_capacity_MJ_per_m3_K": 1.94, "heat_carriers": {"median_free_path_nm": 35, "median_speed_km_per_s": 2.9, "median_lifetime_ps": 11, "percent_of_heat_capacity_that_carries_half_the_heat": 0.53}, "frequency_below_which_heat_is_carried_cm-1": {"50%": 47, "90%": 127}, "percent_of_heat_by_frequency_cm-1": {"0 to 20": 8, "20 to 40": 38, "40 to 60": 24, "60 to 80": 14, "80 to 100": 3, "100 to 120": 2, "120 to 140": 4, "140 to 160": 2, "160 to 180": 1, "over 180": 5}, "percent_of_heat_by_branch": {"1": 24, "2": 36, "3": 24, "4": 1, "5": 1, "6": 1, "7 to 42": 13}, "modes_that_carry_the_most_heat": [{"branch": 3, "at": "q = (1/9, 1/9, 1/9)", "equivalent_wavevectors": 8, "frequency_cm-1": 34, "speed_km_per_s": 5.6, "lifetime_ps": 26, "percent_of_heat": 9.2}, {"branch": 1, "at": "q = (2/9, 0, 0)", "equivalent_wavevectors": 6, "frequency_cm-1": 24, "speed_km_per_s": 3.3, "lifetime_ps": 64, "percent_of_heat": 5.6}, {"branch": 2, "at": "q = (2/9, 0, 0)", "equivalent_wavevectors": 6, "frequency_cm-1": 24, "speed_km_per_s": 3.3, "lifetime_ps": 64, "percent_of_heat": 5.6}, {"branch": 2, "at": "q = (2/9, 2/9, 0)", "equivalent_wavevectors": 12, "frequency_cm-1": 34, "speed_km_per_s": 3.3, "lifetime_ps": 32, "percent_of_heat": 4.8}, {"branch": 2, "at": "q = (1/3, 1/9, 1/9)", "equivalent_wavevectors": 24, "frequency_cm-1": 36, "speed_km_per_s": 2.9, "lifetime_ps": 21, "percent_of_heat": 4.3}, {"branch": 3, "at": "q = (1/3, 1/9, 1/9)", "equivalent_wavevectors": 24, "frequency_cm-1": 59, "speed_km_per_s": 4.9, "lifetime_ps": 7.0, "percent_of_heat": 4.2}, {"branch": 1, "at": "q = (1/9, 1/9, 1/9)", "equivalent_wavevectors": 8, "frequency_cm-1": 16, "speed_km_per_s": 2.5, "lifetime_ps": 53, "percent_of_heat": 3.9}, {"branch": 2, "at": "q = (1/9, 1/9, 1/9)", "equivalent_wavevectors": 8, "frequency_cm-1": 16, "speed_km_per_s": 2.5, "lifetime_ps": 53, "percent_of_heat": 3.9}], "heat_capacity_weighted_anharmonic_linewidth_percent_of_frequency": 4.8, "cubic_forces_at_classical_thermal_displacements_percent_of_harmonic": 25, "four_phonon_percent_of_heat_carrying_phonons_scattering": 11, "tunnelling_percent_of_conductivity": 14}, "ground_state": {"method": "r²SCAN", "program": "dft", "energy_above_hull_meV_per_atom": 30, "magnetic_order": "none"}, "notes_on_the_results": {"notes": ["The conductivity would be 11% higher without four-phonon scattering, and unchanged in the relaxation-time approximation.", "Our own correction for the longest sound waves, which phono3py's mesh samples poorly, gives 13% of the conductivity.", "The grains' walls are taken to scatter every phonon. The conductivity in grains includes 0.38 W/(m K) of tunnelling, which was calculated again with the walls' scattering added to the modes' widths.", "Tunnelling isn't calculated again for the mean values without four-phonon scattering and with one isotope of each element, but is held at 0.39 W/(m K).", "By the fitted force constants, the lowest optical mode at Γ is 89 cm⁻¹, with 74% of its kinetic energy on Se (70% on Se2) and 26% on Al (26% on Al2); and the lowest mode of the waves that double the cell, at L, is 53 cm⁻¹, moving the atoms mostly across the wavevector, with 68% of its kinetic energy on Se (46% on Se2 and 22% on Se1), 16% on Al (16% on Al2) and 16% on Cu. A mode can be low because its atoms are heavy, so these shares needn't show which atom is held most loosely.", "At 600 K its phonons are strongly damped. Heat then also shifts their frequencies, which is left out, and can change the value by a third or more.", "A separate calculation of its harmonic spectrum, by frozen waves, found no imaginary mode at its own wavevectors.", "The remaining notes are on the crystal's structure and ground state.", "The crystal lies 30 meV per atom above another structure of this formula, one built by analogy with a form of CuIn₅Te₈, in space group C2."]}, "run_times": {"this_property": ["Drawing of randomly displaced supercells: 1 s on 4 vCPUs (AMD EPYC).", "r²SCAN single point, 32 runs: from 31 s (70 atoms, 6 k-points) to 2.5 min (56 atoms, 12 k-points) on 4 vCPUs, summing to 35 min.", "r²SCAN single point, 27 runs: from 7 s (42 atoms, 12 k-points) to 61 s (56 atoms, 12 k-points) on 16 vCPUs, summing to 11 min.", "r²SCAN single point (70 atoms, 9 k-points): 4 s on one H100 GPU.", "r²SCAN DFPT permittivity and Born charges with their ground state (14 atoms, 5×5×5 k-mesh, further k-points of its own for the field's response): 46 s on 4 vCPUs (Intel Xeon 6975P-C).", "phono3py and FourPhonon, phonon Boltzmann transport with three-phonon scattering and randomly sampled four-phonon processes, after a fit of force constants to given forces (14 atoms, 729 three-phonon q-points): 94 s on 16 vCPUs (AMD EPYC).", "Together these used 5.8 vCPU-hours and 4 s of an H100."]}}